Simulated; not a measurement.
{"subject": "A step of wet etching: the Si–H bond of SiF₃–H, attacked in water by F⁻, with 3 further water molecules", "context": "The molecule can be a dissolved product of etching. The etchant is met in ammonium fluoride and buffered HF. Clusters and etchants are crossed systematically, so this needn't be a workable etch, and one step's rate isn't a film's etch rate.", "cluster_smiles": "F[Si:1](F)(F)[H:2]", "etchant_smiles": "[F-:3]", "numbered_atoms": "1 is the centre, 2 leaves it, and 3 or an atom like it attacks. Protons on N, O, S and halogens are free to move, so the names are of the starting forms.", "total_charge": -1, "method": {"search": "A learned potential (OrbMol-v2), with a correction for the solvent that we fitted to DFT, searched at random for the complexes, intermediates and saddles, with protons passing directly or by way of the other molecules. It kept only paths on which the named etchant breaks the named bond, though a water may bind the centre too, and which leave the cluster's other bonds whole. So an attack by another of the molecules, on another bond or on a capping group may be faster. Most of that search ran on a quicker network that we taught to copy the potential, which then refined the lowest. All structures are closed shells, so no path by way of radicals, or of the solid's own electrons and holes, was searched.", "structures_and_vibrations": "B3LYP-D4 in PySCF, in a C-PCM continuum of water with SMD's radii (but at least 2 Å for metals), then converged the lowest candidates, followed each saddle downhill to both its ends by relaxations in short steps, and gave the vibrations, by differences of its forces. Its basis is def2-SVP on H to F, and def2-TZVP on heavier atoms without the main groups' f functions, with diffuse functions on N, chalcogens and halogens. Every structure, vibration and energy here is from DFT or beyond. ", "energies": "Final energies are single points by PySCF, in the def2-TZVPD basis with density fitting, in SMD's continuum of water at 25 °C, with SMD18's radii for Br and I and at least 2 Å for each metal. Elements past Kr have def2's scalar-relativistic core potentials, and there is no other relativity, no spin–orbit coupling and no counterpoise correction. The second continuum is C-PCM, with 1.2 times the van der Waals radii (1.32 Å for H, and at least 2.4 Å for metals) and no surface tensions. The values in a vacuum are on the same structures. There most ions with two or more negative charges don't bind their last electrons, which only the basis holds in. CCSD(T) is a composite estimate of its basis limit in a vacuum, with ωB97M-V's solvation energy added: Hartree–Fock in quadruple zeta, MP2's correlation extrapolated from triple and quadruple zeta (both by PySCF), and Psi4's DLPNO-CCSD(T) less its local MP2 in triple zeta, with its normal cut-offs, but for a tight one on pairs and looser ones on triples. The bases are jun-cc-pV(n+d)Z for H, B to F and Al to Cl, cc-pwCVnZ for the d block, and aug-cc-pwCVnZ less its highest diffuse shell for the heavier p block, with core potentials from Cu on. The d block's outer cores and the heavier p block's d shells are correlated, and other cores are frozen. On 14 small reactions of ours, the local approximation was 0.014 eV (0.6% of their mean size) from canonical CCSD(T) on average, and at most 0.04 eV (3%), and bound every complex a little too weakly.", "charges_and_bond_orders": "Charges, Wiberg's bond orders (both in intrinsic atomic orbitals) and frontier levels are ωB97M-V's in SMD. Atoms are numbered by their lines in that point's own structure, and angles are in degrees.", "free_energies": "A free energy adds to each method's energy the zero-point and thermal terms of a rigid rotor and harmonic oscillator, with Grimme's free-rotor entropy for soft modes, at 1 mol/L. Each state is the lowest arrangement that was found for it, with no symmetry number or entropy of conformers, so values are for one bond. Changes of conformer and of hydrogen bonds, the moves of protons away from an intermediate's centre or within the reactants' and products' complexes, and a metal's uptake of water are all taken to be fast.", "barriers_and_rates": "The barrier is the largest rise in free energy along the path, from the separate reactants, their complex, or any intermediate that is reached before that rise's top. B3LYP-D4, with estimated thermal terms, judges which minima off the path are so reached. But where such a minimum seemed deep enough to raise the barrier, and its way in lay within about 30 kJ/mol of that top, ωB97M-V at 25 °C settles it for all methods. Every method's barrier is along the path that is lowest by ωB97M-V, which needn't be its own lowest. Rates are Eyring's, with no tunnelling or recrossing. The continuum is that of pure water at 25 °C at every temperature, which is a rough stand-in for a hot or concentrated bath, and its own entropy is counted in the energy. Bringing molecules together costs a gas's entropy here, so a barrier from the separate reactants probably grows too fast with temperature, by roughly 15 kJ/mol in 100 K, and these rates give no reliable activation energy."}, "known_errors": "These calculations missed their check against measurements, in every method. On 31 measured rates of molecules in water, ωB97M-V's barriers are 13 kJ/mol (17%) off on average, which is over a hundredfold in rate. It orders 49 of 53 clearly different pairs of molecules' rates rightly, but its differences are about as far off as the measured ones are large. Against 19 etch rates of Si, Ge and their compounds, each taken as one site's barrier, it's 27 kJ/mol (30%) off, and orders only 16 of 21 clear pairs rightly, so it doesn't predict selectivities. Its 22 activation energies are 30 kJ/mol (51%) too low on average. No molecule tested an oxidation, fluoride's attack on Si, or any bond of Si or Ge but Si–O, and nothing tested HfO₂, ZrO₂, a low-k film or any III–V compound but AlN. For Si–Si and Si–H bonds, ωB97M-V's barriers are 4 kJ/mol (5%) off on average against five etch rates of silicon, in baths with no oxidant. In our own tests, three new searches in place of the one, with an earlier and less thorough way of following them up, moved 102 barriers by 4 kJ/mol (6%) on average, 13 of them by over 10, and by at most 26. Converging and vibrating the structures again in a triple-zeta basis on every atom moved 21 smaller cases' barriers by 1.2 kJ/mol (1.4%) on average, and by at most 4. The forces leave out the grid's response. Adding it, on a finer grid, moved 34 structures' free energies by 0.3 kJ/mol on average (0.4% of a typical barrier), and by at most 3.", "separate_reactants": {"about": "The zero of every level is the cluster alone at 1 mol/L, and the etchant together with its waters at 1 mol/L, each in the continuum.", "cluster": {"centre": "Si2", "centre's_charge": 1.9, "centre's_neighbours": [{"atoms": "Si2–H5", "group": "H, which leaves", "length_ang": 1.453, "bond_order": 0.87, "charge": -0.18}, {"atoms": "Si2–F1", "group": "F", "length_ang": 1.59, "bond_order": 0.66, "charge": -0.57, "hydrogen_bonds_accepted": 0, "angle_from_the_leaving_atom": 112}, {"atoms": "Si2–F3", "group": "F", "length_ang": 1.59, "bond_order": 0.66, "charge": -0.57, "hydrogen_bonds_accepted": 0, "angle_from_the_leaving_atom": 112}, {"atoms": "Si2–F4", "group": "F", "length_ang": 1.59, "bond_order": 0.66, "charge": -0.57, "hydrogen_bonds_accepted": 0, "angle_from_the_leaving_atom": 112}], "highest_filled_eV": -13.462, "lowest_empty_eV": 1.014}, "etchant_with_its_waters": {"molecules": "F⁻ + 3 H₂O", "highest_filled_eV": -11.043, "imaginary_modes_counted_as_real_per_cm": ["44i"]}}, "mechanism": "associative: the centre takes a new group, and the bond breaks afterwards", "lowest_path_found": [{"point": "the reactants' complex", "molecules": "SiHF₃ + F⁻ + 3 H₂O", "free_energy_at_25_C_kJ_per_mol": {"ωB97M-V": 28.8, "PBE0-D3(BJ)": 31.3, "r²SCAN-D4": 24.6, "LC-ωPBE-D3(BJ)": 31.7, "CCSD(T)": 31.5, "ωB97M-V in C-PCM": 35.3}, "energy_without_thermal_terms_by_ωB97M-V_kJ_per_mol": -19.6, "centre": "Si2", "centre's_charge": 1.87, "centre's_neighbours": [{"atoms": "Si2–H5", "group": "H, which leaves", "length_ang": 1.455, "bond_order": 0.87, "charge": -0.18}, {"atoms": "Si2–F1", "group": "F", "length_ang": 1.589, "bond_order": 0.66, "charge": -0.57, "hydrogen_bonds_accepted": 0, "angle_from_the_leaving_atom": 110}, {"atoms": "Si2–F3", "group": "F", "length_ang": 1.589, "bond_order": 0.66, "charge": -0.57, "hydrogen_bonds_accepted": 0, "angle_from_the_leaving_atom": 110}, {"atoms": "Si2–F4", "group": "F", "length_ang": 1.589, "bond_order": 0.66, "charge": -0.57, "hydrogen_bonds_accepted": 0, "angle_from_the_leaving_atom": 110}], "imaginary_modes_counted_as_real_per_cm": ["15i"]}, {"point": "held point 1", "what": "No lower saddle was found for this part, in which Si2–F6 forms. In its place this is the structure relaxed with Si2–F6 held apart, from which DFT falls to the bonded side when it's let go.", "force_left_on_that_bond_eV_per_ang": 0.13, "free_energy_at_25_C_kJ_per_mol": {"ωB97M-V": 30.8, "PBE0-D3(BJ)": 32.4, "r²SCAN-D4": 28.2, "LC-ωPBE-D3(BJ)": 32.6, "CCSD(T)": 32.7, "ωB97M-V in C-PCM": 35.6}, "energy_without_thermal_terms_by_ωB97M-V_kJ_per_mol": -20.3, "centre": "Si2", "centre's_charge": 1.87, "centre's_neighbours": [{"atoms": "Si2–H5", "group": "H, which leaves", "length_ang": 1.45, "bond_order": 0.87, "charge": -0.18}, {"atoms": "Si2–F1", "group": "F", "length_ang": 1.595, "bond_order": 0.65, "charge": -0.57, "hydrogen_bonds_accepted": 0, "angle_from_the_leaving_atom": 111}, {"atoms": "Si2–F3", "group": "F", "length_ang": 1.59, "bond_order": 0.66, "charge": -0.57, "hydrogen_bonds_accepted": 0, "angle_from_the_leaving_atom": 113}, {"atoms": "Si2–F4", "group": "F", "length_ang": 1.59, "bond_order": 0.66, "charge": -0.57, "hydrogen_bonds_accepted": 0, "angle_from_the_leaving_atom": 113}, {"atoms": "Si2–F6", "group": "F", "length_ang": 3.276, "bond_order": 0.03, "charge": -0.69, "hydrogen_bonds_accepted": 3, "angle_from_the_leaving_atom": 68}]}, {"point": "intermediate 1", "what": "an adduct", "molecules": "SiHF₄⁻ + 3 H₂O", "free_energy_at_25_C_kJ_per_mol": {"ωB97M-V": -34.6, "PBE0-D3(BJ)": -27.7, "r²SCAN-D4": -34.7, "LC-ωPBE-D3(BJ)": -27.9, "CCSD(T)": -30.6, "ωB97M-V in C-PCM": -37.8}, "energy_without_thermal_terms_by_ωB97M-V_kJ_per_mol": -99.4, "centre": "Si2", "centre's_charge": 1.8, "centre's_neighbours": [{"atoms": "Si2–H5", "group": "H, which leaves", "length_ang": 1.469, "bond_order": 0.83, "charge": -0.24}, {"atoms": "Si2–F1", "group": "F", "length_ang": 1.639, "bond_order": 0.59, "charge": -0.6, "hydrogen_bonds_accepted": 0, "angle_from_the_leaving_atom": 122}, {"atoms": "Si2–F3", "group": "F", "length_ang": 1.639, "bond_order": 0.59, "charge": -0.6, "hydrogen_bonds_accepted": 0, "angle_from_the_leaving_atom": 122}, {"atoms": "Si2–F4", "group": "F", "length_ang": 1.715, "bond_order": 0.49, "charge": -0.63, "hydrogen_bonds_accepted": 1, "angle_from_the_leaving_atom": 92}, {"atoms": "Si2–F6", "group": "F", "length_ang": 1.724, "bond_order": 0.48, "charge": -0.63, "hydrogen_bonds_accepted": 1, "angle_from_the_leaving_atom": 91}]}, {"point": "saddle 1", "what": "Between the two ends of its descents, Si2–O8 forms.", "unstable_mode_per_cm": "72i", "that_mode_mostly_changes": ["Si2–O8"], "free_energy_at_25_C_kJ_per_mol": {"ωB97M-V": -16.5, "PBE0-D3(BJ)": -8.3, "r²SCAN-D4": -15.7, "LC-ωPBE-D3(BJ)": -8.5, "CCSD(T)": -9.8, "ωB97M-V in C-PCM": -22.3}, "energy_without_thermal_terms_by_ωB97M-V_kJ_per_mol": -84.9, "centre": "Si2", "centre's_charge": 1.79, "centre's_neighbours": [{"atoms": "Si2–H5", "group": "H, which leaves", "length_ang": 1.472, "bond_order": 0.82, "charge": -0.27}, {"atoms": "Si2–F1", "group": "F", "length_ang": 1.733, "bond_order": 0.47, "charge": -0.63, "hydrogen_bonds_accepted": 1, "angle_from_the_leaving_atom": 88}, {"atoms": "Si2–F3", "group": "F", "length_ang": 1.645, "bond_order": 0.57, "charge": -0.62, "hydrogen_bonds_accepted": 0, "angle_from_the_leaving_atom": 111}, {"atoms": "Si2–F4", "group": "F", "length_ang": 1.698, "bond_order": 0.51, "charge": -0.66, "hydrogen_bonds_accepted": 0, "angle_from_the_leaving_atom": 90}, {"atoms": "Si2–F6", "group": "F", "length_ang": 1.652, "bond_order": 0.58, "charge": -0.61, "hydrogen_bonds_accepted": 0, "angle_from_the_leaving_atom": 145}, {"atoms": "Si2–O8", "group": "OH₂", "length_ang": 2.843, "bond_order": 0.08, "charge": -0.81, "hydrogen_bonds_accepted": 0, "angle_from_the_leaving_atom": 71}]}, {"point": "intermediate 2", "what": "an adduct", "molecules": "SiH₃OF₄⁻ + 2 H₂O", "free_energy_at_25_C_kJ_per_mol": {"ωB97M-V": -21.4, "PBE0-D3(BJ)": -12.4, "r²SCAN-D4": -22.8, "LC-ωPBE-D3(BJ)": -14.7, "CCSD(T)": -10.9, "ωB97M-V in C-PCM": -26.4}, "energy_without_thermal_terms_by_ωB97M-V_kJ_per_mol": -99.2, "centre": "Si2", "centre's_charge": 1.76, "centre's_neighbours": [{"atoms": "Si2–H5", "group": "H, which leaves", "length_ang": 1.493, "bond_order": 0.78, "charge": -0.32}, {"atoms": "Si2–F1", "group": "F", "length_ang": 1.708, "bond_order": 0.49, "charge": -0.67, "hydrogen_bonds_accepted": 0, "angle_from_the_leaving_atom": 92}, {"atoms": "Si2–F3", "group": "F", "length_ang": 1.69, "bond_order": 0.52, "charge": -0.65, "hydrogen_bonds_accepted": 0, "angle_from_the_leaving_atom": 97}, {"atoms": "Si2–F4", "group": "F", "length_ang": 1.69, "bond_order": 0.52, "charge": -0.65, "hydrogen_bonds_accepted": 0, "angle_from_the_leaving_atom": 170}, {"atoms": "Si2–F6", "group": "F", "length_ang": 1.747, "bond_order": 0.46, "charge": -0.63, "hydrogen_bonds_accepted": 1, "angle_from_the_leaving_atom": 90}, {"atoms": "Si2–O7", "group": "OH₂", "length_ang": 2.007, "bond_order": 0.34, "charge": -0.71, "hydrogen_bonds_accepted": 0, "angle_from_the_leaving_atom": 86}]}, {"point": "saddle 2", "what": "Between the two ends of its descents, Si2–H5 breaks, H11 moves from O7 to O8, H13 moves from O8 to H5 and H15 moves from O9 to O7.", "unstable_mode_per_cm": "809i", "that_mode_mostly_changes": ["O8–H13", "H5–H13"], "free_energy_at_25_C_kJ_per_mol": {"ωB97M-V": 41.6, "PBE0-D3(BJ)": 38.5, "r²SCAN-D4": 19.0, "LC-ωPBE-D3(BJ)": 43.3, "CCSD(T)": 57.7, "ωB97M-V in C-PCM": 39.1}, "energy_without_thermal_terms_by_ωB97M-V_kJ_per_mol": -29.1, "centre": "Si2", "centre's_charge": 1.89, "centre's_neighbours": [{"atoms": "Si2–H5", "group": "H, which leaves", "length_ang": 1.643, "bond_order": 0.41, "charge": -0.29}, {"atoms": "Si2–F1", "group": "F", "length_ang": 1.71, "bond_order": 0.5, "charge": -0.66, "hydrogen_bonds_accepted": 0, "angle_from_the_leaving_atom": 84}, {"atoms": "Si2–F3", "group": "F", "length_ang": 1.692, "bond_order": 0.52, "charge": -0.65, "hydrogen_bonds_accepted": 0, "angle_from_the_leaving_atom": 174}, {"atoms": "Si2–F4", "group": "F", "length_ang": 1.7, "bond_order": 0.49, "charge": -0.66, "hydrogen_bonds_accepted": 0, "angle_from_the_leaving_atom": 90}, {"atoms": "Si2–F6", "group": "F", "length_ang": 1.712, "bond_order": 0.49, "charge": -0.66, "hydrogen_bonds_accepted": 0, "angle_from_the_leaving_atom": 85}, {"atoms": "Si2–O9", "group": "OH", "length_ang": 1.759, "bond_order": 0.55, "charge": -0.91, "hydrogen_bonds_accepted": 1, "angle_from_the_leaving_atom": 91}], "other_changing_bonds": [{"atoms": "H5–H13", "length_ang": 1.017, "bond_order": 0.36}, {"atoms": "O7–H11", "length_ang": 1.546, "bond_order": 0.18}, {"atoms": "O8–H11", "length_ang": 1.029, "bond_order": 0.65}, {"atoms": "O8–H13", "length_ang": 1.199, "bond_order": 0.44}]}, {"point": "the products' complex", "molecules": "SiHOF₄⁻ + H₂ + 2 H₂O", "free_energy_at_25_C_kJ_per_mol": {"ωB97M-V": -120.3, "PBE0-D3(BJ)": -107.7, "r²SCAN-D4": -125.3, "LC-ωPBE-D3(BJ)": -111.5, "CCSD(T)": -119.0, "ωB97M-V in C-PCM": -129.7}, "energy_without_thermal_terms_by_ωB97M-V_kJ_per_mol": -161.3, "centre": "Si2", "centre's_charge": 2.04, "centre's_neighbours": [{"atoms": "Si2–H5", "group": "H₂, which leaves", "length_ang": 3.687, "bond_order": 0, "charge": -0.0}, {"atoms": "Si2–F1", "group": "F", "length_ang": 1.689, "bond_order": 0.52, "charge": -0.65, "hydrogen_bonds_accepted": 0}, {"atoms": "Si2–F3", "group": "F", "length_ang": 1.641, "bond_order": 0.58, "charge": -0.61, "hydrogen_bonds_accepted": 0}, {"atoms": "Si2–F4", "group": "F", "length_ang": 1.641, "bond_order": 0.58, "charge": -0.61, "hydrogen_bonds_accepted": 0}, {"atoms": "Si2–F6", "group": "F", "length_ang": 1.725, "bond_order": 0.48, "charge": -0.62, "hydrogen_bonds_accepted": 1}, {"atoms": "Si2–O9", "group": "OH", "length_ang": 1.645, "bond_order": 0.75, "charge": -0.95, "hydrogen_bonds_accepted": 0}], "imaginary_modes_counted_as_real_per_cm": ["36i"]}], "barrier": {"at_25_C_kJ_per_mol": {"ωB97M-V": 76.2, "PBE0-D3(BJ)": 66.2, "r²SCAN-D4": 53.6, "LC-ωPBE-D3(BJ)": 71.2, "CCSD(T)": 88.3, "ωB97M-V in C-PCM": 76.9}, "range_over_the_methods_kJ_per_mol": 34.7, "that_range_as_percent_of_ωB97M-V's_barrier": 46, "by_ωB97M-V_it_runs": "from intermediate 1 to saddle 2", "its_parts_by_ωB97M-V_kJ_per_mol": {"energy_in_a_vacuum": 148.0, "the_continuum": -77.7, "zero_point_energy": -5.4, "thermal_enthalpy": -8.6, "minus_T_times_entropy": 19.9}, "the_same_rise_by_the_structures'_B3LYP-D4_kJ_per_mol": 72.3}, "rates": [{"celsius": 25, "barrier_by_ωB97M-V_kJ_per_mol": 76.2, "log10_of_the_rate_per_second_with_1_mol_per_L_of_etchant": {"ωB97M-V": -0.6, "PBE0-D3(BJ)": 1.2, "r²SCAN-D4": 3.4, "LC-ωPBE-D3(BJ)": 0.3, "CCSD(T)": -2.7, "ωB97M-V in C-PCM": -0.7}, "log10_of_the_dilute_rate_constant_from_the_separate_reactants_by_ωB97M-V_L_per_mol_s": 5.5}, {"celsius": 80, "barrier_by_ωB97M-V_kJ_per_mol": 79.3, "log10_of_the_rate_per_second_with_1_mol_per_L_of_etchant": {"ωB97M-V": 1.1, "PBE0-D3(BJ)": 2.6, "r²SCAN-D4": 4.5, "LC-ωPBE-D3(BJ)": 1.9, "CCSD(T)": -0.7, "ωB97M-V in C-PCM": 1.0}}], "another_path": {"mechanism": "associative: the centre takes a new group, and the bond breaks afterwards", "points": ["the reactants' complex", "held point 1", "intermediate 1", "saddle 1", "intermediate 2", {"point": "saddle 3", "what": "Between the two ends of its descents, H12 moves from O9 to O7 and H13 moves from O7 to O8.", "unstable_mode_per_cm": "203i", "that_mode_mostly_changes": ["O9–H12"], "free_energy_at_25_C_kJ_per_mol": {"ωB97M-V": 40.5, "PBE0-D3(BJ)": 47.7, "r²SCAN-D4": 33.0, "LC-ωPBE-D3(BJ)": 45.7, "CCSD(T)": 60.4, "ωB97M-V in C-PCM": 44.6}, "energy_without_thermal_terms_by_ωB97M-V_kJ_per_mol": -37.6, "centre": "Si2", "centre's_charge": 1.71, "centre's_neighbours": [{"atoms": "Si2–H5", "group": "H, which leaves", "length_ang": 1.502, "bond_order": 0.78, "charge": -0.32}, {"atoms": "Si2–F1", "group": "F", "length_ang": 1.761, "bond_order": 0.44, "charge": -0.64, "hydrogen_bonds_accepted": 1, "angle_from_the_leaving_atom": 90}, {"atoms": "Si2–F3", "group": "F", "length_ang": 1.729, "bond_order": 0.47, "charge": -0.67, "hydrogen_bonds_accepted": 0, "angle_from_the_leaving_atom": 92}, {"atoms": "Si2–F4", "group": "F", "length_ang": 1.721, "bond_order": 0.48, "charge": -0.67, "hydrogen_bonds_accepted": 0, "angle_from_the_leaving_atom": 92}, {"atoms": "Si2–F6", "group": "F", "length_ang": 1.875, "bond_order": 0.36, "charge": -0.6, "hydrogen_bonds_accepted": 1, "angle_from_the_leaving_atom": 86}, {"atoms": "Si2–O9", "group": "OH", "length_ang": 1.744, "bond_order": 0.6, "charge": -0.95, "hydrogen_bonds_accepted": 0, "angle_from_the_leaving_atom": 174}], "other_changing_bonds": [{"atoms": "O7–H13", "length_ang": 1.46, "bond_order": 0.23}, {"atoms": "O8–H13", "length_ang": 1.058, "bond_order": 0.6}, {"atoms": "O9–H12", "length_ang": 2.195, "bond_order": 0.03}]}, {"point": "intermediate 3", "what": "an adduct", "molecules": "SiH₂OF₄²⁻ + H₃O⁺ + H₂O", "free_energy_at_25_C_kJ_per_mol": {"ωB97M-V": 34.0, "PBE0-D3(BJ)": 40.7, "r²SCAN-D4": 26.9, "LC-ωPBE-D3(BJ)": 38.2, "CCSD(T)": 53.1, "ωB97M-V in C-PCM": 41.4}, "energy_without_thermal_terms_by_ωB97M-V_kJ_per_mol": -41.9, "centre": "Si2", "centre's_charge": 1.72, "centre's_neighbours": [{"atoms": "Si2–H5", "group": "H, which leaves", "length_ang": 1.501, "bond_order": 0.78, "charge": -0.32}, {"atoms": "Si2–F1", "group": "F", "length_ang": 1.766, "bond_order": 0.43, "charge": -0.63, "hydrogen_bonds_accepted": 1, "angle_from_the_leaving_atom": 90}, {"atoms": "Si2–F3", "group": "F", "length_ang": 1.73, "bond_order": 0.47, "charge": -0.67, "hydrogen_bonds_accepted": 0, "angle_from_the_leaving_atom": 92}, {"atoms": "Si2–F4", "group": "F", "length_ang": 1.873, "bond_order": 0.36, "charge": -0.6, "hydrogen_bonds_accepted": 1, "angle_from_the_leaving_atom": 86}, {"atoms": "Si2–F6", "group": "F", "length_ang": 1.72, "bond_order": 0.48, "charge": -0.67, "hydrogen_bonds_accepted": 0, "angle_from_the_leaving_atom": 92}, {"atoms": "Si2–O9", "group": "OH", "length_ang": 1.739, "bond_order": 0.61, "charge": -0.96, "hydrogen_bonds_accepted": 0, "angle_from_the_leaving_atom": 173}]}, {"point": "saddle 4", "what": "Between the two ends of its descents, Si2–H5 breaks, H13 moves from O7 to O8 and H14 moves from O8 to H5.", "unstable_mode_per_cm": "769i", "that_mode_mostly_changes": ["O8–H14", "H5–H14"], "free_energy_at_25_C_kJ_per_mol": {"ωB97M-V": 44.5, "PBE0-D3(BJ)": 44.5, "r²SCAN-D4": 24.9, "LC-ωPBE-D3(BJ)": 47.7, "CCSD(T)": 61.3, "ωB97M-V in C-PCM": 48.6}, "energy_without_thermal_terms_by_ωB97M-V_kJ_per_mol": -23.3, "centre": "Si2", "centre's_charge": 1.87, "centre's_neighbours": [{"atoms": "Si2–H5", "group": "H, which leaves", "length_ang": 1.635, "bond_order": 0.42, "charge": -0.28}, {"atoms": "Si2–F1", "group": "F", "length_ang": 1.711, "bond_order": 0.49, "charge": -0.66, "hydrogen_bonds_accepted": 0, "angle_from_the_leaving_atom": 89}, {"atoms": "Si2–F3", "group": "F", "length_ang": 1.699, "bond_order": 0.49, "charge": -0.66, "hydrogen_bonds_accepted": 0, "angle_from_the_leaving_atom": 85}, {"atoms": "Si2–F4", "group": "F", "length_ang": 1.749, "bond_order": 0.45, "charge": -0.63, "hydrogen_bonds_accepted": 1, "angle_from_the_leaving_atom": 86}, {"atoms": "Si2–F6", "group": "F", "length_ang": 1.711, "bond_order": 0.49, "charge": -0.66, "hydrogen_bonds_accepted": 0, "angle_from_the_leaving_atom": 84}, {"atoms": "Si2–O9", "group": "OH", "length_ang": 1.719, "bond_order": 0.63, "charge": -0.96, "hydrogen_bonds_accepted": 0, "angle_from_the_leaving_atom": 177}], "other_changing_bonds": [{"atoms": "H5–H14", "length_ang": 1.017, "bond_order": 0.35}, {"atoms": "O7–H13", "length_ang": 1.578, "bond_order": 0.17}, {"atoms": "O8–H13", "length_ang": 1.021, "bond_order": 0.67}, {"atoms": "O8–H14", "length_ang": 1.197, "bond_order": 0.44}]}, "the products' complex"], "barrier_at_25_C_kJ_per_mol": {"ωB97M-V": 79.1, "PBE0-D3(BJ)": 75.4, "r²SCAN-D4": 67.7, "LC-ωPBE-D3(BJ)": 75.7, "CCSD(T)": 91.9, "ωB97M-V in C-PCM": 86.4}}, "other_minima": [{"point": "intermediate 4", "what": "an adduct", "molecules": "SiH₂OF₃⁻ + HF + 2 H₂O", "free_energy_at_25_C_kJ_per_mol": {"ωB97M-V": -9.0, "PBE0-D3(BJ)": -9.6, "r²SCAN-D4": -11.9, "LC-ωPBE-D3(BJ)": -7.8, "CCSD(T)": -2.1, "ωB97M-V in C-PCM": -19.0}, "energy_without_thermal_terms_by_ωB97M-V_kJ_per_mol": -78.5, "centre": "Si2", "centre's_charge": 1.77, "centre's_neighbours": [{"atoms": "Si2–H5", "group": "H, which leaves", "length_ang": 1.475, "bond_order": 0.82, "charge": -0.26}, {"atoms": "Si2–F1", "group": "F", "length_ang": 1.647, "bond_order": 0.58, "charge": -0.61, "hydrogen_bonds_accepted": 0, "angle_from_the_leaving_atom": 119}, {"atoms": "Si2–F3", "group": "F", "length_ang": 1.717, "bond_order": 0.49, "charge": -0.67, "hydrogen_bonds_accepted": 0, "angle_from_the_leaving_atom": 91}, {"atoms": "Si2–F4", "group": "F", "length_ang": 1.736, "bond_order": 0.46, "charge": -0.63, "hydrogen_bonds_accepted": 1, "angle_from_the_leaving_atom": 89}, {"atoms": "Si2–O8", "group": "OH", "length_ang": 1.681, "bond_order": 0.69, "charge": -0.89, "hydrogen_bonds_accepted": 1, "angle_from_the_leaving_atom": 124}]}], "net_reaction": {"about": "That bond's reaction with the neutral reagent, between separate molecules in the continuum with no explicit water, each at 1 mol/L but for water, which is pure. Against eight measured equilibria, ωB97M-V's net reactions are 28 kJ/mol (109%) too favourable for the four in which HF replaces a borate's OH, and 6 (47%) off on average for the rest. Against the NBS tables (Wagman et al., J. Phys. Chem. Ref. Data 11, Suppl. 2, 1982), ωB97M-V in SMD hydrates a lone HF 14 kJ/mol (43%) too weakly, and a water 4 kJ/mol (16%) too strongly, which by itself makes the side with HF too high.", "smiles": "F + F[SiH](F)F >> F[Si](F)(F)F + [H][H]", "free_energy_at_25_C_kJ_per_mol": {"ωB97M-V": -96.7, "PBE0-D3(BJ)": -89.9, "r²SCAN-D4": -107.9, "LC-ωPBE-D3(BJ)": -90.4, "CCSD(T)": -99.8, "ωB97M-V in C-PCM": -102.1}, "energy_without_thermal_terms_by_ωB97M-V_kJ_per_mol": -92.7}, "other_saddles_or_held_points": {"about": "These are the structures' own B3LYP-D4 energies, with no thermal terms, above the reactants' complex. None is on the paths above.", "list": [{"between": ["intermediate 4", "an adduct"], "is_a_saddle": true, "energy_kJ_per_mol": -41.5, "changing_bonds_ang": ["F–H 1.42", "O–H 1.04", "O–H 1.31", "O–H 1.12"]}, {"between": ["an adduct", "an adduct"], "is_a_saddle": true, "energy_kJ_per_mol": -25.5, "changing_bonds_ang": ["Si–O 2.74"]}, {"between": ["intermediate 4", "intermediate 2"], "is_a_saddle": true, "energy_kJ_per_mol": -24.3, "changing_bonds_ang": ["Si–F 2.11", "F–H 1.18", "O–H 1.17", "O–H 1.03", "O–H 1.55"]}, {"between": ["the reactants' complex", "an adduct"], "is_a_saddle": false, "energy_kJ_per_mol": -0.5, "changing_bonds_ang": ["Si–O 3.37"]}, {"between": ["the reactants' complex", "intermediate 4"], "is_a_saddle": false, "energy_kJ_per_mol": 3.3, "changing_bonds_ang": ["Si–O 3.37"]}]}, "starts_in_the_search": 8681, "series": ["Si–H, with F or SiH₃ on the centre, in which what changes is the number of SiH₃ groups on the centre", "Si–H, with F or GeH₃ on the centre, in which what changes is the number of GeH₃ groups on the centre", "Si–H, with H or F on the centre, in which what changes is the number of F groups on the centre", "Si–H, with OH or F on the centre, in which what changes is the number of F groups on the centre", "SiF₃–H with each etchant"], "structures_ang": {"the separate cluster": ["F 0.373 0.814 1.287", "Si -0.049 0.029 -0.030", "F 1.242 -0.058 -0.954", "F -0.407 -1.457 0.408", "H -1.159 0.673 -0.711"], "the reactants' complex": ["F -1.761 0.573 -0.892", "Si -0.690 -0.196 -1.778", "F 0.655 0.650 -1.819", "F -0.391 -1.612 -1.122", "H -1.202 -0.375 -3.128", "F 0.429 0.180 1.152", "O -1.519 -1.273 2.037", "O 0.179 2.740 0.890", "O 2.614 -1.012 0.451", "H -1.789 -1.835 1.297", "H -0.769 -0.720 1.675", "H 0.264 1.747 0.970", "H -0.311 2.879 0.067", "H 1.763 -0.551 0.698", "H 2.528 -1.195 -0.496"], "held point 1": ["F -2.244 -2.699 0.701", "Si -1.217 -1.521 0.386", "F -0.803 -0.914 1.797", "F -2.053 -0.414 -0.391", "H -0.084 -2.016 -0.372", "F 0.916 0.851 -0.361", "O -0.733 2.356 0.954", "O 0.276 0.205 -2.788", "O 2.565 -0.588 1.021", "H -0.334 3.237 0.989", "H -0.079 1.799 0.444", "H -0.692 0.198 -2.811", "H 0.506 0.457 -1.850", "H 2.060 -0.915 1.779", "H 1.915 -0.036 0.501"], "intermediate 1": ["F -0.885 0.972 1.127", "Si -0.560 1.757 -0.274", "F 0.167 0.877 -1.451", "F -2.090 1.275 -0.880", "H -0.889 3.177 -0.460", "F 0.996 2.164 0.346", "O -2.113 -1.600 -0.922", "O 2.251 -0.243 0.952", "O 0.369 -2.176 0.265", "H -1.238 -1.759 -0.501", "H -2.200 -0.630 -0.947", "H 1.916 0.656 0.752", "H 3.042 -0.341 0.401", "H 0.216 -2.657 1.092", "H 1.019 -1.471 0.501"], "saddle 1": ["F 0.778 -1.306 -0.754", "Si 0.958 -1.409 0.967", "F 0.905 -3.053 0.954", "F 1.101 -1.303 2.656", "H 2.342 -0.933 0.811", "F -0.621 -0.940 1.094", "O -1.261 -0.158 -2.115", "O 0.977 1.434 0.971", "O -1.206 2.140 -0.605", "H -2.067 -0.686 -2.011", "H -0.568 -0.651 -1.624", "H -1.318 1.327 -1.158", "H 1.760 1.656 0.448", "H 0.215 1.712 0.409", "H -1.994 2.170 -0.042"], "intermediate 2": ["F 1.486 -0.206 -2.644", "Si 1.473 -0.198 -0.936", "F 2.960 0.599 -0.834", "F 0.585 1.240 -0.961", "H 2.017 -1.587 -0.883", "F 1.297 -0.208 0.802", "O -0.334 -1.066 -1.038", "O -2.325 0.093 0.260", "O -0.624 1.144 2.110", "H -1.100 -0.615 -0.563", "H -0.321 -1.987 -0.732", "H -1.821 0.544 0.985", "H -2.728 0.809 -0.256", "H -0.703 0.760 2.996", "H 0.138 0.678 1.693"], "saddle 2": ["F -0.509 -2.141 -1.922", "Si -0.458 -0.507 -1.416", "F -1.676 -0.095 -2.515", "F -1.571 -0.850 -0.177", "H 0.763 -1.030 -0.448", "F 0.778 -0.191 -2.557", "O -0.098 1.527 1.810", "O 0.863 -0.842 1.758", "O -0.307 1.122 -0.772", "H -0.980 1.585 2.209", "H 0.501 0.107 1.927", "H 0.343 1.643 -1.263", "H 0.789 -0.955 0.566", "H 1.809 -0.832 1.985", "H -0.247 1.459 0.815"], "the products' complex": ["F 2.521 1.468 -1.766", "Si 1.723 0.491 -0.642", "F 2.368 -0.837 -1.358", "F 2.597 1.179 0.564", "H -0.880 -1.643 -2.148", "F 1.025 -0.561 0.533", "O -2.122 0.478 0.137", "O -0.836 -0.241 2.484", "O 0.265 1.106 -1.094", "H -1.088 -2.311 -1.848", "H -0.049 -0.333 1.907", "H -2.523 -0.324 -0.232", "H -0.642 0.518 3.055", "H -0.547 0.795 -0.627", "H -1.812 0.216 1.036"], "saddle 3": ["F 0.501 -0.391 1.446", "Si 1.185 -1.071 -0.027", "F 1.812 -1.642 -1.534", "F 1.265 -2.637 0.683", "H 2.563 -0.724 0.460", "F 1.164 0.655 -0.757", "O -1.942 0.526 1.010", "O -0.747 2.139 -0.481", "O -0.450 -1.296 -0.591", "H -1.096 0.204 1.410", "H -0.453 -1.650 -1.490", "H -2.087 -0.166 0.336", "H -1.346 1.562 0.172", "H -0.475 2.949 -0.013", "H 0.105 1.542 -0.625"], "intermediate 3": ["F -0.961 -1.083 0.635", "Si 0.641 -0.798 1.321", "F 2.213 -0.416 1.937", "F 0.355 1.036 1.069", "H 0.017 -0.590 2.670", "F 0.857 -2.480 1.611", "O -1.695 -0.099 -1.682", "O -0.314 1.897 -1.109", "O 1.259 -0.881 -0.302", "H -2.650 0.072 -1.667", "H 2.212 -0.720 -0.309", "H -1.489 -0.572 -0.832", "H -0.930 1.110 -1.455", "H 0.033 1.557 -0.179", "H 0.451 1.967 -1.708"], "saddle 4": ["F 0.157 1.261 -0.909", "Si -0.426 -0.277 -1.380", "F -1.065 -1.825 -1.668", "F 0.847 -1.008 -0.429", "H -1.324 -0.320 -0.014", "F -1.817 0.449 -2.062", "O 1.637 0.021 1.896", "O -0.885 0.561 1.968", "O 0.477 -0.313 -2.841", "H 1.922 -0.678 2.506", "H 0.990 0.496 -2.971", "H 1.507 -0.422 1.024", "H 0.119 0.411 2.078", "H -1.114 0.121 0.878", "H -1.025 1.523 1.925"], "intermediate 4": ["F 2.265 1.257 0.290", "Si 1.797 -0.105 1.089", "F 2.176 0.639 2.590", "F 1.426 -0.841 -0.438", "H 2.787 -1.168 1.344", "F -3.727 -0.844 -0.307", "O -0.053 0.360 -2.375", "O 0.168 -0.208 1.495", "O -1.774 0.595 -0.259", "H -0.306 -0.292 -3.047", "H -1.272 0.551 -1.111", "H 0.562 -0.116 -1.775", "H -0.031 0.138 2.378", "H -1.116 0.290 0.416", "H -2.902 -0.256 -0.290"]}, "run_times": ["search by a learned potential (OrbMol-v2) plus a model of solvation, 2 runs (10 to 15 atoms): 170 to 1,128 s each on 16 vCPUs (AMD EPYC, Intel Xeon).", "convergence of saddles, with the descents to their ends, by B3LYP-D4 in C-PCM water, in PySCF, 10 runs (15 atoms): 164 to 651 s each on 4 vCPUs (AMD EPYC, Intel Xeon).", "relaxation of the lowest candidates by B3LYP-D4 in C-PCM water, in PySCF, 11 runs (2 to 15 atoms): 12 to 385 s each on 4 vCPUs (AMD EPYC, Intel Xeon).", "vibrations by B3LYP-D4 in C-PCM water, in PySCF, 11 runs (15 atoms): 124 to 232 s each on 16 vCPUs (AMD EPYC, Intel Xeon).", "search by a learned potential (OrbMol-v2) plus a model of solvation, 4 runs (2 to 5 atoms): 11 to 22 s each on 4 vCPUs (AMD EPYC, Intel Xeon).", "vibrations by B3LYP-D4 in C-PCM water, in PySCF, 5 runs (2 to 10 atoms): 4 to 75 s each on 4 vCPUs (AMD EPYC, Intel Xeon).", "def2-TZVPD single points in PySCF, in four functionals in SMD water, and in ωB97M-V also in C-PCM and a vacuum, 16 runs (2 to 15 atoms): 5 to 282 s each on 4 vCPUs (AMD EPYC, Intel Xeon)."]}